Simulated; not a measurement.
{"formula": "Sc5Zn2Bi", "space_group": "I4/mcm", "property": "magnetic ground state among collinear orders", "method": {"name": "r²SCAN", "program": "dft", "known_error": "On metals with no moment on V to Ni or in an f shell in our tests, it told rightly whether a magnet has a net moment or is an antiferromagnet in 4 of 7, gave moments to 7 of 18 that have no magnetic order, and made weak magnets' moments several times too large. Its competing phases and elements may have used any of our builds. Put on one zero, their energies agreed within 0.13 meV per atom in nine of ten, but about one magnetic run in fifty ended in another state."}, "notes": ["The values leave out spin–orbit coupling."], "structure": {"cell": {"a": 7.558, "c": 12.164}, "sites": [["Sc", "4c", 0, 0, 0], ["Sc", "16l", 0.1536, 0.6536, 0.1428], ["Zn", "8h", 0.3622, 0.8622, 0], ["Bi", "4a", 0, 0, 0.25]], "relaxed_in": "r²SCAN", "starting_structure": "a calculated one from the Alexandria database"}, "values": {"magnetic_order": "none", "kind_of_order_is_decided_in_this_method": true, "net_moment_μB_per_formula_unit": 0.0}, "ground_state": {"method": "r²SCAN", "program": "dft", "energy_above_hull_meV_per_atom": 13}, "notes_on_the_results": {"notes": ["No lower state came from starting with parallel or opposed spins. The relaxation ended with a net 0.45 μB in its cell of 16 atoms, which counts as only a trace, so the final run had no spin."]}}